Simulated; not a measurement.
{"formula": "Mn5Ga6", "space_group": "C2/m", "property": "Bader charges", "method": {"name": "r²SCAN, with Bader's analysis of the density", "program": "our DFT code", "known_error": "In our tests on over 100 crystals, our DFT code's and VASP's mean charges of an element differed by 0.01 e in the median, and by about 0.3 e at most, in perchlorates, where our DFT code's match a calculation with all the electrons."}, "notes": ["A Bader charge is not an oxidation state: in a salt it's usually smaller, and in an alloy it also counts how the atoms share the space.", "Our own script averages the atoms' charges, and gives any maximum of the density on a bond between two like atoms of a non-metal or metalloid to those atoms.", "Electrons between the atoms, as in an electride, count as an atom's unless the density has a maximum there.", "The remaining notes are on the crystal's structure and ground state.", "r²SCAN can give a metal moments that are too large, or that the real one lacks, and can choose the wrong order.", "r²SCAN's large moments on Mn made several metals' volumes over 5% too large in our tests."], "caution": "The crystal's structure or ground state is in some doubt; see the notes after the results.", "structure": {"cell": {"a": 13.212, "b": 5.565, "c": 4.523, "beta": 95.93}, "sites": [["Mn", "2a", 0, 0, 0], ["Mn", "4i", 0.1647, 0, 0.6654], ["Mn", "4i", 0.334, 0, 0.3278], ["Ga", "4h", 0, 0.2606, 0.5], ["Ga", "8j", 0.1645, 0.2548, 0.1649]], "relaxed_in": "r²SCAN", "starting_structure": "a calculated one from the Alexandria database"}, "values": {"mean_charges_e": {"Mn": 0.34, "Ga": -0.28}, "mean_basin_volumes_Å3": {"Mn": 12.9, "Ga": 16.8}}, "ground_state": {"method": "r²SCAN", "program": "our DFT code", "energy_above_hull_meV_per_atom": 40, "magnetic_order": "antiferromagnetic"}, "notes_on_the_results": {"notes": ["The remaining notes are on the crystal's structure and ground state.", "The crystal's relaxation began in space group Immm with 11 atoms in the primitive cell, and didn't keep that symmetry.", "Against the structure on which the magnetic orders were first compared, the lowest one's relaxation strains the crystal by up to 13.3%."]}, "run_times": {"this_property": ["Our DFT code, r²SCAN single point with Bader charges (22 atoms, 288 k-points, spin-polarised): 1.9 min on 16 vCPUs (AMD EPYC)."]}}